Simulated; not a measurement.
{"reaction": "As(SiH3)Cl2 → AsCl2 + SiH3", "what": "Loss of SiH3 from dichloro(silyl)arsine as a radical, in the gas", "ligands": {"SiH3": "silyl"}, "about": "Each species is calculated as one uncharged molecule in vacuum, in its lowest form found, whatever its form in a real solid, liquid or vapour. Molecules are chosen to fill series, and some have never been made.", "series": ["Loss of SiH3 from M(SiH3)Cl2 as a radical, in the gas", "Loss of X from AsCl2X as a radical, in the gas", "Loss of SiH3 from As(SiH3)Z2 as a radical, in the gas"], "method": {"program": "The DFT code, in Gaussian basis sets, with all electrons and scalar relativity (X2C).", "structures": "Shapes, conformers and spins were searched with the learned potential OrbMol-v2. The lowest few of each spin were then relaxed in PBE0-D3(BJ), which also gave the harmonic vibrations. That used x2c-TZVPPall on C and H, and the energies' basis on other atoms.", "energies": "Single points on those structures, each with a search for lower electronic states, in x2c-TZVPPall (quadruple zeta from K on) with added diffuse functions, and with no counterpoise correction. Open shells are unrestricted, and so is a singlet where that lowers it. Each species has the spin that is lowest in ωB97M-V, which is the main method. ωB97M(2) is a double hybrid.", "CCSD(T)": "On restricted Hartree–Fock orbitals, in x2c-TZVPPall, plus MP2's change on going to x2c-QZVPPall with added diffuse functions. Hf to Hg instead have cc-pwCVTZ-PP and cc-pwCVQZ-PP, with core potentials. The valence is correlated, with any shells just under it, and the rest is frozen. It isn't extrapolated to a complete basis.", "thermal_terms": "An ideal gas at 1 bar, of rigid rotors with PBE0-D3(BJ)'s unscaled harmonic vibrations. The entropy of modes under about 100 cm⁻¹ is damped by Grimme's formula. Only one conformer counts, so entropies and free energies of floppy molecules are rough. All the methods share these terms, and the spin–orbit shift.", "charges_and_bond_orders": "Intrinsic charges and spin populations come from the DFT code's own form of intrinsic atomic orbitals, and bond orders are Wiberg–Mayer indices in similar orbitals.", "spin_orbit_coupling": "Only degenerate radicals' first-order lowering is counted, from their PBE0 orbitals, or for a free atom from the DFT code's built-in PBE atom."}, "check_against_measurements": "On 36 measured main-group bond enthalpies (nearly all to H, halogens or alkyls, and none of them to Ga or In), ωB97M-V is off by a mean of 10 kJ/mol (3.1%), and passes the marks that were set beforehand. Its changes between like molecules are 18% off, and 40 of the 40 clear ones have the right sign. The other methods' mean errors are PBE0-D3(BJ) 4.7% on 39, r²SCAN-D4 5.4% on 39, ωB97M(2) 3.3%, CCSD(T) 3.3% on 38. Cases that the two ωB97M functionals were probably fitted to don't count for those.", "check_of_the_search": "Of 139 random reactions that were searched again, with 2.5 times the effort and other random starts, 0 of 263 species and 2 of 32 saddles came out over 4 kJ/mol lower. The largest fall in a barrier was 41 kJ/mol (13%). The reaction enthalpies moved by a mean of 0.1 kJ/mol (0.04%). That leaves out 1 whose repeat hadn't ended.", "products_less_reactants": {"enthalpy_at_298_K_kJ_per_mol": {"ωB97M-V": 237.0, "PBE0-D3(BJ)": 231.4, "r²SCAN-D4": 219.4, "ωB97M(2)": 241.3, "CCSD(T)": 236.8}, "agreement": "The 5 values agree on its sign. They span 22 kJ/mol, or 9% of ωB97M-V's.", "its_parts_kJ_per_mol": {"ωB97M-V electronic energy": 245.8, "spin–orbit shift": 0.0, "PBE0-D3(BJ) zero-point energy": -11.1, "heating to 298 K": 2.3}, "PBE0-D3(BJ)_entropy_at_298_K_J_per_mol_K": 157, "ωB97M-V_Gibbs_energy_at_1_bar_kJ_per_mol": {"298 K": 190, "500 K": 158, "700 K": 127}, "D3(BJ)_dispersion's_part_of_PBE0's_value_kJ_per_mol": 10.2}, "the_broken_bond_in_PBE0-D3(BJ)": {"ligand": "SiH3", "distances_Å": {"As–Si": 2.395}, "bond_order": 0.95, "relaxed_force_constant_N_per_m": 153, "ligand's_intrinsic_charge_e": 0.12, "ligand's_Bader_charge_e": 0.48, "electronic_energy_to_part_the_unrelaxed_fragments_kJ_per_mol": 241, "their_relaxation_afterwards_kJ_per_mol": {"the rest": -2, "the ligand": 0}}, "ceilings_on_the_rate": {"method": "A rough ceiling, as no path was searched: the equilibrium constant, times the rate at which the two products would rejoin if every collision of hard spheres 5 Å across did so, and at most kT/h. A barrier to rejoining, a change of spin or the need to line up makes the real rate lower, perhaps by powers of ten. It's the forward rate alone, in the high-pressure limit, so a small molecule at a reactor's pressure can be far slower, and a surface far faster. The rates aren't checked against measurements, and an error of 10 kJ/mol changes one 8-fold at 300 °C. The methods share their entropies, whose error can be tenfold too, and isn't in the spread.", "200 °C": {"log10_of_the_rate_per_s": {"ωB97M-V": -8.0, "PBE0-D3(BJ)": -7.4, "r²SCAN-D4": -6.1, "ωB97M(2)": -8.5, "CCSD(T)": -8.0}, "spread_across_methods_in_powers_of_ten": 2.4, "in_ωB97M-V": {"set_by": "the products' parting", "ΔH_kJ_per_mol": 235, "log10_of_the_prefactor_of_exp(−ΔH/RT)_per_s": 17.9}}, "300 °C": {"log10_of_the_rate_per_s": {"ωB97M-V": -3.5, "PBE0-D3(BJ)": -3.0, "r²SCAN-D4": -1.9, "ωB97M(2)": -3.9, "CCSD(T)": -3.5}, "spread_across_methods_in_powers_of_ten": 2.0, "in_ωB97M-V": {"set_by": "the products' parting", "ΔH_kJ_per_mol": 234, "log10_of_the_prefactor_of_exp(−ΔH/RT)_per_s": 17.8}}, "400 °C": {"log10_of_the_rate_per_s": {"ωB97M-V": -0.4, "PBE0-D3(BJ)": 0.1, "r²SCAN-D4": 1.0, "ωB97M(2)": -0.7, "CCSD(T)": -0.3}, "spread_across_methods_in_powers_of_ten": 1.7, "in_ωB97M-V": {"set_by": "the products' parting", "ΔH_kJ_per_mol": 233, "log10_of_the_prefactor_of_exp(−ΔH/RT)_per_s": 17.7}}}, "species": [{"species": "As(SiH3)Cl2", "name": "dichloro(silyl)arsine", "formula": "H3AsCl2Si", "spin": "singlet", "starts_relaxed": {"by the learned potential": 24, "by DFT, until clearly higher": 3}, "in_PBE0-D3(BJ)": {"bonds_to_the_centre": [{"ligand": "SiH3", "count": 1, "distances_Å": {"As–Si": 2.395}, "bond_order": 0.95, "relaxed_force_constant_N_per_m": 153, "ligand's_intrinsic_charge_e": 0.12}, {"ligand": "Cl", "count": 2, "distances_Å": {"As–Cl": 2.189}, "bond_order": 0.9, "relaxed_force_constant_N_per_m": 217, "ligand's_intrinsic_charge_e": -0.29}], "angles_degrees": {"Cl–As–Cl": [101], "Cl–As–Si": [93]}, "centre's_charge_e": {"intrinsic": 0.47, "Bader": 0.49}, "dipole_moment_D": 2.15, "highest_filled_level_eV": -7.45, "orbital_gap_eV": 5.55, "zero_point_energy_kJ_per_mol": 72.5, "entropy_at_298_K_J_per_mol_K": 361, "strongest_harmonic_infrared_bands_[cm⁻¹,km/mol]": [[387, 67], [851, 274], [926, 72], [2217, 61], [2236, 68]], "atoms_Å": "As 0.000 0.000 0.000; Si -0.635 -1.961 -1.220; H -1.919 -2.452 -0.673; H -0.761 -1.579 -2.649; H 0.448 -2.962 -1.052; Cl -1.954 0.950 -0.270; Cl -0.274 -0.973 1.942"}}, {"species": "AsCl2", "name": "arsenic dichloride", "formula": "AsCl2", "spin": "doublet", "⟨S²⟩_in_ωB97M-V": 0.753, "starts_relaxed": {"by the learned potential": 8, "by DFT, until clearly higher": 3}, "in_PBE0-D3(BJ)": {"bonds_to_the_centre": [{"ligand": "Cl", "count": 2, "distances_Å": {"As–Cl": 2.158}, "bond_order": 1.02, "relaxed_force_constant_N_per_m": 240, "ligand's_intrinsic_charge_e": -0.25}], "angles_degrees": {"Cl–As–Cl": [101]}, "centre's_charge_e": {"intrinsic": 0.51, "Bader": 0.94}, "centre's_intrinsic_spin_population": 0.87, "dipole_moment_D": 1.55, "highest_filled_level_eV": -6.62, "orbital_gap_eV": 3.27, "zero_point_energy_kJ_per_mol": 5.9, "entropy_at_298_K_J_per_mol_K": 300, "strongest_harmonic_infrared_bands_[cm⁻¹,km/mol]": [[161, 1], [402, 94], [425, 27]], "atoms_Å": "As 0.000 0.000 0.000; Cl -0.636 -0.340 2.035; Cl 1.791 -1.202 -0.069"}}, {"species": "SiH3", "name": "silyl radical", "formula": "H3Si", "smiles": "[SiH3]", "spin": "doublet", "⟨S²⟩_in_ωB97M-V": 0.751}], "run_times": ["search over shapes, conformers and spins, with the learned potential OrbMol-v2, 3 runs (3 to 7 atoms): 11 to 32 s each on 4 vCPUs (AMD EPYC).", "PBE0-D3(BJ) relaxations and vibrations, in the DFT code, 3 runs (3 to 7 atoms): 9 to 267 s each on 4 vCPUs (AMD EPYC).", "single points in four functionals, with PBE0's charges and bond orders, in the DFT code, 3 runs (3 to 7 atoms): 11 to 49 s each on 4 vCPUs (AMD EPYC).", "CCSD(T) in a triple-zeta basis, and MP2 in a quadruple-zeta one, in the DFT code (7 atoms): 30 s on 8 vCPUs (AMD EPYC).", "CCSD(T) in a triple-zeta basis, and MP2 in a quadruple-zeta one, in the DFT code, 2 runs (3 to 4 atoms): 4 to 23 s each on 4 vCPUs (AMD EPYC).", "PBE0-D3(BJ) single points of the two unrelaxed fragments, in the DFT code (3 atoms): 5 s on 4 vCPUs (AMD EPYC)."]}